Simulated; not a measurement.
{"formula": "Li2ZrO3", "space_group": "C2/c", "property": "Seebeck coefficient against doping and temperature", "of": {"carriers": "holes"}, "method": {"name": "Boltzmann equation at a constant relaxation time, on HSE06's bands with spin–orbit coupling, as our own script fitted them to its levels and r²SCAN's", "program": "The DFT code and BoltzTraP2 26.3.1", "known_error": "In our only tests with gaps over 1 eV in r²SCAN, on three oxides and TiCoSb, whose gaps reach 2.2 eV, it fell short of all 14 measured coefficients, typically by a third."}, "notes": ["BoltzTraP2 interpolated the bands from 383 k-points that symmetry leaves distinct, and misses further points near the edges by about 1 meV.", "Each mass is that of one parabolic band with as many holes and the same conductivity or Seebeck coefficient.", "The values without an axis are for grains of all orientations side by side. In so low a symmetry the axes are the conductivity's principal ones, which are found anew at each doping and temperature.", "While one sign of carrier conducts, the coefficient depends on how the relaxation time changes with energy, and not on its length. The second set of values has scattering in proportion to the density of states, which in doped crystals missed measurements by more, nearly always falling short, and sometimes had the wrong sign.", "Doping only moves the Fermi level in the static crystal's bands, which is crude at 10²¹ per cm³. Phonon drag and polarons are left out, and whether the crystal can be so doped or so heated isn't calculated.", "The remaining notes are on the crystal's structure and ground state.", "The gap in r²SCAN is typically 20 to 30% too narrow, by our tests."], "caution": "Some of these results are doubtful; see the notes after them.", "values": {"net_doping_per_cm3": [1e+18, 1e+19, 1e+20, 1e+21], "seebeck_coefficient_microvolt_per_K": {"300 K": [653, 456, 268, 136], "600 K": [805, 607, 411, 231], "900 K": [871, 673, 475, 282]}, "seebeck_coefficient_with_scattering_by_density_of_states_microvolt_per_K": {"300 K": [548, 351, 168, 31], "600 K": [683, 485, 289, 115], "900 K": [766, 567, 370, 184]}, "seebeck_coefficient_by_axis_microvolt_per_K": {"best conducting": {"300 K": [629, 433, 248, 155], "600 K": [837, 638, 442, 258], "900 K": [888, 689, 491, 296]}, "second": {"300 K": [658, 460, 268, 114], "600 K": [783, 585, 389, 213], "900 K": [853, 655, 458, 267]}, "third": {"300 K": [680, 482, 294, 134], "600 K": [784, 586, 390, 209], "900 K": [862, 663, 466, 276]}}, "conductivity_over_relaxation_time_1e18_per_ohm_m_s": {"300 K": [0.014, 0.14, 1.4, 11], "600 K": [0.0094, 0.094, 0.92, 8.4], "900 K": [0.0071, 0.071, 0.7, 6.7]}, "conductivity_over_relaxation_time_by_axis_1e18_per_ohm_m_s": {"best conducting": {"300 K": [0.017, 0.17, 1.6, 12], "600 K": [0.011, 0.11, 1.1, 11], "900 K": [0.0096, 0.096, 0.95, 9.3]}, "second": {"300 K": [0.013, 0.13, 1.3, 10], "600 K": [0.009, 0.09, 0.88, 7.5], "900 K": [0.0062, 0.062, 0.61, 5.7]}, "third": {"300 K": [0.013, 0.13, 1.2, 10], "600 K": [0.0078, 0.078, 0.77, 6.6], "900 K": [0.0055, 0.055, 0.54, 5.1]}}, "fermi_level_below_the_valence_band_top_eV": {"300 K": [-0.12, -0.06, 0.0, 0.09], "600 K": [-0.34, -0.22, -0.1, 0.03], "900 K": [-0.58, -0.4, -0.22, -0.04]}, "conductivity_mass_in_electron_masses": {"300 K": [2.0, 2.0, 2.0, 2.6], "600 K": [3.0, 3.0, 3.1, 3.4], "900 K": [4.0, 4.0, 4.0, 4.2]}, "seebeck_mass_in_electron_masses": {"300 K": [3.4, 3.5, 3.7, 5.3], "600 K": [5.6, 5.6, 5.7, 6.3], "900 K": [6.2, 6.2, 6.2, 6.3]}, "highest_power_factor_over_relaxation_time_1e10_W_per_m_K2_s": {"300 K": 20, "600 K": 45, "900 K": 53}, "doping_at_that_power_factor_per_cm3": {"300 K": 1e+21, "600 K": 1e+21, "900 K": 1e+21}, "seebeck_coefficient_at_that_power_factor_microvolt_per_K": {"300 K": 136, "600 K": 231, "900 K": 282}, "gap_of_these_bands_eV": 5.52}, "structure": {"cell": {"a": 5.371, "b": 9.034, "c": 5.397, "beta": 112.03}, "sites": [["Li", "4e", 0, 0.2413, 0.25], ["Li", "4e", 0, 0.925, 0.25], ["Zr", "4e", 0, 0.5913, 0.25], ["O", "4c", 0.25, 0.25, 0], ["O", "8f", 0.2309, 0.4243, 0.5127]], "relaxed_in": "r²SCAN", "starting_structure": "a calculated one from the Materials Project"}, "ground_state": {"method": "r²SCAN", "program": "dft", "energy_above_hull_meV_per_atom": 0, "magnetic_order": "none"}, "notes_on_the_results": {"notes": ["The bands are r²SCAN's, corrected by a fit to HSE06's own levels at 63 k-points. Near the edges the fit misses a point that is left out of it by about 2 meV, on average.", "The bands have a gap of 5.52 eV, against a gap of 4.47 eV in r²SCAN with spin–orbit coupling.", "Within 0.3 eV of their top, the valence bands have maxima at Γ (one valley), at the zone-boundary point k = (0, 1, 0) (one valley, 0.01 eV lower), at Γ (one valley, 0.14 eV lower), at the zone-boundary point k = (0.5, 0.5, −0.5) (2 valleys, 0.14 eV lower) and further off at other points. Here k is in the reciprocal axes of the conventional cell. Valleys with a barrier of under 15 meV between them count as one.", "The highest power factor is sought among the dopings of 10¹⁷ to 10²¹ per cm³ that give the coefficient the carriers' own sign, and leave the Fermi level within 0.5 eV of the gap. At 300, 600 and 900 K it is still rising at one of those limits."]}, "run_times": {"this_property": ["r²SCAN+SOC single point with band energies, 7 runs (12 atoms, 84 k-points): from 7 s (bands at 10 k-points) to 16 s (bands at 123 k-points) on 16 vCPUs (AMD EPYC), summing to 76 s.", "Gaussian-process model of a hybrid's correction to the bands, 3 runs: 2 to 3 s each on 4 vCPUs (Intel Xeon), summing to 8 s.", "HSE06+SOC single point with band energies, 2 runs (12 atoms, 36 k-points, light settings): 37 s (bands at 20 k-points) and 43 s (bands at 28 k-points) on 16 vCPUs (AMD EPYC).", "BoltzTraP2, band interpolation and Boltzmann transport (12 atoms, 11 bands, 383 irreducible k-points): 9 s on 4 vCPUs (Intel Xeon).", "BoltzTraP2, band interpolation and search for valleys (12 atoms, 11 bands, 383 irreducible k-points): 4 s on 4 vCPUs (Intel Xeon).", "Together these used 43 vCPU-minutes."]}}